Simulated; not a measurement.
{"formula": "CaAgBiS3", "space_group": "P2_1/m", "property": "spin–orbit splittings at the band edges", "method": {"name": "r²SCAN with spin–orbit coupling", "program": "dft", "known_error": "In our tests on 11 semiconductors with no atom heavier than tellurium, r²SCAN's split-off energies were typically 5% under the measured ones (in Carrier and Wei, arXiv:cond-mat/0403409), while its gaps are usually too narrow, and its spin splittings have had only one test against measurement (Sakano et al., arXiv:1205.3005)."}, "notes": ["The bands, and so the gap, were made self-consistent with spin–orbit coupling, with no atom moved.", "The crystal has an inversion, which with time reversal keeps every level twofold, so no band's spins are split.", "Coordinates of k are in the reciprocal axes of the conventional cell.", "The remaining notes are on the crystal's structure and ground state.", "r²SCAN puts Cu's and Ag's filled d levels too high, so such a compound's gap is typically 0.6 to 1.1 eV too narrow, and can close.", "With spin–orbit coupling a gap in r²SCAN is usually too narrow, so it needn't be nearer the real one than the gap without."], "values": {"r²SCAN_gap_without_the_coupling_eV": 1.55, "r²SCAN_gap_with_the_coupling_eV": 0.81, "valence_top_at": "zone-boundary point k = (0, 0, 0.5)", "conduction_bottom_at": "zone-boundary point k = (0.5, 0, −0.5)", "valence_spin_splitting_meV": 0, "valence_spin_splitting_coefficient_α_eV_Å": 0, "conduction_spin_splitting_meV": 0, "conduction_spin_splitting_coefficient_α_eV_Å": 0}, "structure": {"cell": {"a": 8.244, "b": 3.981, "c": 8.778, "beta": 102.09}, "sites": [["Ag", "2e", 0.0972, 0.25, 0.0843], ["Ca", "2e", 0.186, 0.25, 0.7346], ["Bi", "2e", 0.6709, 0.25, 0.6654], ["S", "2e", 0.0979, 0.25, 0.3795], ["S", "2e", 0.5812, 0.25, 0.3478], ["S", "2e", 0.754, 0.25, 0.0151]], "relaxed_in": "r²SCAN", "starting_structure": "a calculated one from the Alexandria database"}, "ground_state": {"method": "r²SCAN", "program": "dft", "energy_above_hull_meV_per_atom": 97, "magnetic_order": "none"}, "notes_on_the_results": {"notes": ["Without the coupling, neither edge is a threefold level that lies clear of the other bands, so no split-off energy is given."]}, "run_times": {"this_property": ["r²SCAN+SOC single point with band energies (12 atoms, 36 k-points, with a search for the band edges over many further k-points): 15 s on 16 vCPUs (AMD EPYC)."]}}